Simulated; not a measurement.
{"film": "amorphous In–Ga–Zn oxide (In:Ga:Zn = 2:2:1)", "defect": "a proton", "series": "Protons in whole cells of amorphous In–Ga–Zn oxides, from film to film", "method": "Plane-wave PAW DFT in our DFT code, at the one k-point (¼, ¼, ¼) and at the film's own fixed lattice. r²SCAN found the structures, with the middle of a smooth cutoff at 330 eV in the searches and then at 540 eV. HSE06, DD-PBE0 and HISS are single points at those structures, at 510 eV. DD-PBE0 has 1/ε∞ = 0.278 of exact exchange, by the film's calculated ε∞, and HISS is a double range-separated hybrid. An even number of electrons was relaxed without spin, and then tested for a lower magnetic state in r²SCAN, but not in the hybrids. \"HSE06, relaxed\" has each structure converged again in HSE06. The search alone was at the k-point (½, ½, ½). A site is named by the metals about its O in the perfect film. The proton was relaxed from three starts on every O, and from more on the lower ones, with no anneal of the film. The hydride was relaxed in holes throughout the cell, and again about the lowest. A minimum or a hop wasn't kept if its atoms that move over 0.5 Å are 20 or more, and form a chain across the cell, and so join their own images. A glass can relax for good when it's disturbed. So at low or limiting minima the defect was undone and the film relaxed, and any gain of over 0.05 eV was added back there, and at each minimum that is nearer to that film than to the first. That test can miss a gain, so a low site may still owe some of its depth to one. It can also find a gain that a form hadn't taken, which puts that form too high. At −1, H was also searched throughout the cell as a hydroxyl beside two electrons that metals trap, mostly by drawing two metals together as the O between them made way. That search was at (¼, ¼, ¼), and passed over any form whose undoing left the glass itself lower. Each such form has its own correction for images. It had no hops, so how fast it arises is unknown. The table's energies are r²SCAN single points at 540 eV on the search's structures. An O's lowest minimum may also be one that the search for hops came upon, and the low sites were searched hardest. The cell's lowest were relaxed again at 540 eV. A linear fit of ours, of the hybrids' energies to interatomic distances, then picked any further minima of charge +1 that a hybrid might put under the lowest, and up to three of those were converged too. One was passed over if it lay in another relaxed film, or if its own or a neighbour's undoing showed a gain in r²SCAN, or by that fit one of over half its depth in a hybrid. No value is the fit's. A formation energy has the Fermi level at the same method's conduction edge, with the atoms at rest, counts O from ½O₂ and H from ½H₂, and has Kumagai and Oba's correction for a charge's images, as the mean over the cell's converged structures at that charge. The level is the Fermi level at which the lowest forms that were found at the two charges tie, wherever they lie in the cell. It's counted from that edge, so one in the gap is negative. Lengths, charges and harmonic wavenumbers are r²SCAN's. In, Ga and Zn count as bonded to O within 2.65, 2.35 and 2.5 Å, and to H within 2.45, 2.2 and 2.25. A bond to O is broken or made if it passes that by 0.15 Å on both sides.", "film's_making": "The film is modelled by 8 cubic, periodic and stoichiometric cells of 168 atoms, with no surface and no hydrogen of their own. A learned potential cooled each from a melt, at 10 K/ps from 1,900 to 700 K, at no pressure. r²SCAN relaxed the cells to zero pressure, though a cube keeps a shear stress of about 1 GPa, and aged them: it put a vacancy (neutral, and +2) or a proton at each O, or a hydride beside each metal atom, relaxed, undid that and relaxed again, and kept any form that was over 0.04 eV lower with no O–O or metal–metal bond. A wider search can still find lower ones. A sputtered or ALD film isn't made so, and its structure may differ.", "known_errors": "In six cells of different compositions, r²SCAN's search for the proton went on with more starts at every O and about 70% more hops, which lowered the lowest site in one, by 0.06 eV. An anneal by a learned potential, of 32 ps at up to 900 K, then led to a deeper site in two, by 0.12 and 0.18 eV (9 and 15% of the long-range barrier), or in all six, by up to 0.5, if changes that span the cell count. None of those cells was of lowered density. Some of a site's depth in a hybrid may be a gain of the film's that r²SCAN lacks. The remaining tests were of defects at single sites in such films. Forms in five compositions were relaxed again in cells eight times as large, in r²SCAN at the lower cutoff and with no new search. Some bare vacancies then gave their electrons to the band, and fell by 0.4 to 1.5 eV (30% of r²SCAN's gap or more), so the small cell can hold forms that a film wouldn't. They were all three neutral ones whose filled level lay within 0.3 eV of the conduction edge, three of 13 from there to 0.7, and seven of nine at +1 within 0.6, but none of 13 deeper forms. With electrons kept at the defect, 39 levels moved by 0.05 eV (root mean square; 4% of that gap), and 81 formation energies by 0.06, but 20 others, in which more than five atoms move over 0.5 Å, by 0.18 (15%). At the same structures, 16 r²SCAN levels differed in VASP by 0.04 eV, and 40 formation energies by 0.07 (root mean squares; 3 and 5% of the gap). From each method's conduction edge, 29 levels lay on average 0.57 eV higher in r²SCAN than in the RPA with G₀W₀'s edge, and 0.40 higher in HSE06 (19 and 14% of G₀W₀'s gap). DD-PBE0's and HISS's differed from the RPA's by 2 and 5% of it (root mean squares), though their gaps are 17% wider. Those tests were made before the hydroxyl was searched at −1. With about twice the starts its energy stayed within 0.05 eV at 17 of 24 sites, fell at six, by up to 0.3 eV (about 25% of r²SCAN's gap), and rose at one, by 0.4. A site then also starts from the whole cell's other minima, which lowered about one in eight, by a median of 0.3 eV and up to 1.2. Others may be missed by as much. In cells eight times as large, 20 forms with two electrons trapped beside one H were relaxed again too. Five of the nine whose filled level lay over r²SCAN's conduction edge or within 0.3 eV of it gave them to the band, but none of 11 deeper ones. With their electrons kept, their levels moved by 0.05 eV (root mean square; 3% of r²SCAN's gap). With the hydroxyl, 13 r²SCAN levels differed in VASP by 0.02 eV (2% of the gap), and 11 lay on average 0.57 eV over the RPA's, HSE06's 0.36 over, DD-PBE0's 0.04 under and HISS's 0.06 over (19, 12, 1 and 2% of G₀W₀'s gap). The correction for images puts its whole charge at the H, which by a model of two point charges lowers its level by about 0.02 eV.", "lab_check": "We found no measured thermodynamic level or formation energy of this defect in an amorphous film, so those and their trends with composition are unchecked. r²SCAN and HSE06 make H a shallow donor in crystalline ZnO, In₂O₃ and β-Ga₂O₃, as H or muonium is observed to be, while DD-PBE0 and HISS put its (+1/−1) level 0.3 eV under β-Ga₂O₃'s conduction edge. In dense amorphous InGaZnO₄ each method makes the lowest H⁺ stabler than the lowest H⁻ up to the conduction edge, in all eight cells, and in HSE06 no neutral atom was stable at any of 58 sites, as measured carriers and muons imply. A hydroxyl beside two trapped electrons, which was searched after that check, is stabler than the cell's lowest H⁺ at the edge in one of them in DD-PBE0 and HISS, and in none in r²SCAN or HSE06. With no bar set, H⁻'s filled level there (at the 50 or so sites where it stood out from the valence band) was on average 27% shallower in HSE06 than a measured state that grows with H but may be OH's, and 3 to 6% deeper in HISS and DD-PBE0. Five of hydrogen's harmonic wavenumbers in crystalline ZnO and In₂O₃ were 5.3% from measured ones in r²SCAN (root mean square, with the stretches' anharmonicity taken out), which just misses our bar of 5%. HSE06's gap of amorphous InGaZnO₄ is 21% under measured ones, and DD-PBE0's and HISS's are 8 to 9% over.", "cell": {"name": "cell 2", "atoms": "In28 Ga28 Zn14 O98", "side_Å": 12.9, "film's_density_g/cm³": 5.88, "defects_per_cm³": "5e+20"}, "table_in_r²SCAN": {"columns": "the O and its metals; and at its lowest minimum, H's distances to that O and to the next in Å, the furthest move of an atom of the film in Å, and the energy. Energies are in eV, over the table's lowest.", "rows": ["70 In4Ga 0.997 1.69 0.6 1.75", "71 In2GaZn 1.027 1.51 0.4 1.31", "72 Zn3 0.968 2.30 1.1 0.28", "73 In3Zn 0.983 2.04 1.3 0.68", "74 InGa2 0.978 2.28 0.3 0.93", "75 InGaZn 1.030 1.55 0.8 0.54", "76 In2Zn 0.998 1.71 1.2 0.46", "77 In5 0.995 1.64 0.7 1.00", "78 In2GaZn 0.990 1.80 0.9 0.74", "79 In2GaZn 1.028 1.54 0.9 0.93", "80 In2Zn 1.000 1.78 0.6 0.38", "81 In2Ga 0.975 2.03 0.7 1.02", "82 In3 1.067 1.48 0.8 0.62", "83 InZn2 0.972 2.04 0.6 0.13", "84 InGaZn 1.049 1.47 0.7 0.93", "85 In2Ga 0.978 2.24 0.7 0.80", "87 In2Ga 0.975 2.19 0.3 0.77", "89 In2Ga 0.974 2.71 0.5 1.00", "90 Ga2Zn 0.986 1.95 0.9 0.77", "91 In3 0.976 2.47 0.2 0.98", "92 InGaZn 0.990 1.87 0.6 1.52", "93 InGa2 0.975 2.34 0.7 1.07", "94 InGa2 0.974 2.20 1.0 0.89", "95 InGaZn 0.967 2.52 1.2 1.05", "96 In2GaZn 0.976 2.23 1.5 1.00", "97 InGa2 0.970 2.52 0.7 0.72", "98 In3Zn 1.012 1.54 0.5 0.59", "99 In2Zn 1.018 1.52 0.9 0.00", "100 InGaZn2 0.968 2.35 0.5 1.62", "101 InGaZn2 0.971 2.22 0.9 0.76", "102 InGa2 0.991 1.78 0.9 0.14", "103 InGaZn 0.980 1.82 1.3 0.79", "104 In4 1.001 1.68 1.2 0.99", "105 InGa2Zn 0.984 1.96 0.7 1.09", "106 InGaZn2 0.967 2.22 0.9 1.40", "107 Ga3 0.976 2.14 0.7 0.99", "108 In3 0.983 1.96 0.7 1.28", "109 InGaZn2 0.987 1.75 1.2 0.81", "110 Ga2Zn 1.002 1.58 1.1 1.14", "111 In2Ga2 0.977 2.01 0.8 0.90", "112 In2Ga 0.974 2.19 0.5 1.06", "113 In3Ga 0.980 2.04 0.6 1.18", "114 InGa2 1.031 1.54 0.7 0.39", "115 InGa2 1.022 1.52 0.3 0.86", "116 In3Ga 0.968 2.31 0.6 0.87", "117 InGa2 1.013 1.59 1.0 0.85", "118 In2Ga 0.977 2.25 0.2 1.54", "119 In2GaZn 0.995 1.66 0.7 0.55", "120 In2Ga 1.040 1.52 0.4 1.16", "121 InGaZn 1.016 1.60 0.5 1.09", "122 InGaZn 0.974 2.02 1.8 0.68", "123 In2Ga 0.985 1.78 0.9 0.44", "124 In2GaZn 0.990 1.77 0.6 1.38", "125 GaZn2 0.975 1.72 1.0 0.77", "126 InGa2 0.972 1.88 1.2 0.80", "127 Ga2Zn 0.967 2.37 1.1 0.60", "128 In2Ga 0.998 1.63 1.0 0.79", "129 In2Ga2 0.983 1.81 0.7 0.90", "130 Ga3 0.982 2.30 0.6 1.77", "131 In3 1.044 1.50 0.6 0.41", "132 InGaZn 1.029 1.53 0.6 0.63", "133 InGa2 1.019 1.63 1.2 0.93", "134 In4 0.997 1.70 0.4 1.62", "135 InGa2 1.010 1.74 0.8 1.18", "137 In3 0.966 2.59 0.2 0.61", "138 InGaZn 1.008 1.66 1.5 1.13", "139 In2Ga 0.973 1.87 0.4 0.71", "140 InGa2 0.978 2.12 0.6 1.20", "141 Ga2Zn 0.994 1.75 0.6 0.25", "142 In2Ga 0.996 1.78 0.8 1.28", "143 In2Zn 1.009 1.62 0.7 0.57", "144 In2Ga2 0.987 1.68 1.0 0.78", "145 In2GaZn 0.997 1.78 0.6 1.74", "146 Ga2Zn 0.975 1.99 0.7 0.03", "147 In2GaZn 0.973 1.94 0.8 0.35", "148 Ga2Zn 0.977 2.50 0.6 1.37", "149 InGa2 0.987 1.89 0.7 1.52", "150 In2GaZn 1.014 1.61 1.0 0.89", "151 In2GaZn 0.976 2.12 1.1 1.38", "152 InGaZn 1.024 1.55 0.6 0.52", "153 In2GaZn 0.983 2.01 0.9 0.87", "154 Ga3 0.994 1.77 0.8 1.05", "155 InGa2Zn 1.011 1.68 1.1 1.08", "156 Ga2Zn 0.984 2.02 1.0 0.89", "157 In2Ga 0.993 1.80 0.9 0.73", "158 InGa2 0.976 2.33 0.3 0.79", "159 InGaZn2 0.975 1.83 0.8 1.21", "160 In2GaZn 0.985 1.83 0.9 0.86", "161 In3Zn 0.976 2.43 0.8 1.20", "162 In2GaZn 0.982 2.06 0.8 0.93", "163 In2Ga 1.037 1.51 0.3 1.12", "164 InGaZn 0.979 2.10 0.9 0.71", "165 In2Ga 0.995 1.79 0.7 1.18", "166 Ga3 0.984 2.23 0.7 1.51", "167 In3Zn 0.978 2.22 1.2 0.71"], "mean_eV": 0.91, "standard_deviation_eV": 0.38, "mean_by_metals_eV": {"In2Zn": "0.35 at 4 sites", "Ga2Zn": "0.72 at 7 sites", "In3": "0.78 at 5 sites", "In3Zn": "0.80 at 4 sites", "In2Ga2": "0.86 at 3 sites", "InGaZn": "0.87 at 11 sites", "InGa2": "0.88 at 14 sites", "In2Ga": "0.97 at 14 sites", "In2GaZn": "0.99 at 13 sites", "InGaZn2": "1.16 at 5 sites", "Ga3": "1.33 at 4 sites"}}, "O_on_which_no_minimum_was_kept": {"Ga3": 2, "Ga2Zn": 1}, "cell's_gap_eV": {"r²SCAN": 1.3, "HSE06": 2.39, "DD-PBE0": 3.36, "HISS": 3.34, "HSE06, relaxed": 2.47}, "lowest_at_charge_+1": [{"site": "O 99 (In2Zn)", "its_metals_in_the_perfect_film_(and_how_many_O_each_has)": "Zn at 1.89 Å (4 O), In at 2.05 Å (5 O), In at 2.07 Å (6 O)", "hydrogen_is": "a hydroxyl", "hydrogen": [{"nearest_O_Å": 1.018, "next_O_Å": 1.52, "between_those_O_Å": 2.53, "nearest_O's_metals": "Zn at 1.99 Å (4 O), In at 2.20 Å (5 O), In at 2.44 Å (6 O)", "Bader_charge_e": 0.63}], "H's_wavenumbers_cm⁻¹": [2693, 1223, 1132], "film's_change": {"furthest_move": "Ga by 0.95 Å", "move_over_0.5_Å": "1 Ga, 2 In, 1 Zn and 2 O", "bonds_broken": "3 In–O, 1 Ga–O and 1 Zn–O", "bonds_made": "2 In–O, 1 Ga–O and 1 Zn–O"}, "atoms_within_3.5_Å_xyz": "H 0.00 0.00 0.00; O 0.16 -0.21 -0.98; O 0.03 0.33 1.49; Zn -0.30 -2.13 -1.18; In 2.33 0.85 -0.65; In -1.66 0.38 -2.07; Zn 0.26 -1.65 2.13; O -0.57 -2.67 0.66; Ga -1.32 1.41 2.18; O 1.25 2.64 -0.63; O 3.03 -1.12 -0.80; O -2.14 -1.68 -1.97; In 1.67 1.02 2.78; O -2.84 1.74 -1.01", "formation_energy_eV": {"r²SCAN": -1.4, "HSE06": -1.35, "DD-PBE0": -0.97, "HISS": -1.13, "HSE06, relaxed": -1.31}}, {"site": "O 99 (In2Zn)", "its_metals_in_the_perfect_film_(and_how_many_O_each_has)": "Zn at 1.89 Å (4 O), In at 2.05 Å (5 O), In at 2.07 Å (6 O)", "hydrogen_is": "a hydroxyl", "hydrogen": [{"nearest_O_Å": 1.009, "next_O_Å": 1.56, "between_those_O_Å": 2.56, "nearest_O's_metals": "Zn at 1.99 Å (4 O), In at 2.17 Å (5 O), In at 2.59 Å (6 O)", "Bader_charge_e": 0.63}], "H's_wavenumbers_cm⁻¹": [2847, 1174, 1103], "film's_change": {"furthest_move": "In by 0.79 Å", "move_over_0.5_Å": "1 In, 1 Zn and 4 O", "bonds_broken": "1 In–O and 1 Zn–O", "bonds_made": "1 In–O, 1 Ga–O and 1 Zn–O"}, "atoms_within_3.5_Å_xyz": "H 0.00 0.00 0.00; O 0.10 -0.20 -0.98; O 0.13 0.32 1.52; Zn -0.38 -2.13 -1.12; In 2.38 0.97 -0.62; In -1.71 0.36 -2.04; O -0.68 -2.59 0.74; Zn 0.34 -1.70 2.20; Ga -1.19 1.39 2.24; O 1.23 2.72 -0.59; O 3.13 -0.96 -0.82; O -2.25 -1.74 -1.92; In 1.76 1.06 2.83", "formation_energy_eV": {"r²SCAN": -1.4, "HSE06": -1.28, "DD-PBE0": -0.89, "HISS": -1.0, "HSE06, relaxed": -1.24}}, {"site": "O 146 (Ga2Zn)", "its_metals_in_the_perfect_film_(and_how_many_O_each_has)": "Ga at 1.86 Å (5 O), Ga at 1.88 Å (4 O), Zn at 2.13 Å (5 O)", "hydrogen_is": "a hydroxyl", "hydrogen": [{"nearest_O_Å": 0.974, "next_O_Å": 2.0, "between_those_O_Å": 2.85, "nearest_O's_metals": "Ga at 1.89 Å (5 O), Ga at 2.11 Å (5 O), Zn at 2.40 Å (5 O)", "Bader_charge_e": 0.61}], "H's_wavenumbers_cm⁻¹": [3574, 1022, 649], "film's_change": {"furthest_move": "Zn by 0.72 Å", "move_over_0.5_Å": "1 Zn, 2 O and 2 In", "bonds_broken": "3 In–O and 1 Zn–O", "bonds_made": "2 In–O, 1 Ga–O and 1 Zn–O"}, "atoms_within_3.5_Å_xyz": "H 0.00 0.00 0.00; O -0.68 0.54 0.43; O 1.13 -0.18 -1.65; O 0.09 -2.19 0.22; Ga -2.35 -0.28 0.08; O 1.90 1.61 0.67; Ga -0.82 0.21 2.52; Ga 2.05 1.30 -1.10; O 0.88 -0.72 2.61; Zn 0.29 2.66 1.01; In 1.03 -2.28 -1.62; Ga 1.32 -2.21 1.56; O -2.11 -0.08 -2.22; In -0.30 0.25 -3.11; O -2.39 -0.62 1.97; O 0.94 2.47 -2.04; O -2.62 -1.98 -0.62; O 2.90 -1.48 0.90; O -0.70 2.12 2.60", "formation_energy_eV": {"r²SCAN": -1.38, "HSE06": -1.26, "DD-PBE0": -0.87, "HISS": -0.98, "HSE06, relaxed": -1.22}}], "lowest_H⁻_at_charge_−1,_from_150_starts": [{"hydrogen_is": "H on metal", "hydrogen": [{"nearest_O_Å": 2.717, "its_metals": "Ga at 1.53 Å (3 O)", "Bader_charge_e": -0.35}], "H's_wavenumbers_cm⁻¹": [2007, 602, 577], "film's_change": {"furthest_move": "O by 1.11 Å", "move_over_0.5_Å": "2 O", "bonds_broken": "1 Ga–O"}, "atoms_within_3.5_Å_xyz": "H 0.00 0.00 0.00; Ga -0.14 1.02 1.14; O 1.32 -0.92 -2.19; O 2.62 -0.73 0.41; O -1.61 0.60 2.25; O -1.71 1.27 -2.03; In -0.45 -0.16 -2.91; O -0.23 2.84 0.79; O 1.06 1.14 2.63; In -1.86 -1.55 1.92; Zn 1.79 -2.31 1.12; O -2.90 -1.18 0.10; O 0.22 -1.95 2.52; O 0.52 -3.23 -0.16; In 3.00 0.06 -1.46; Zn 0.75 -2.71 -1.98; O 2.33 2.11 -1.47", "formation_energy_eV": {"r²SCAN": 0.38, "HSE06": 0.25, "DD-PBE0": -0.18, "HISS": -0.19, "HSE06, relaxed": 0.18}, "notes": ["Converging it again in HSE06 moved an atom by 0.6 Å, to another structure, whose energy is the one given."]}, {"hydrogen_is": "H on metal", "hydrogen": [{"nearest_O_Å": 2.697, "its_metals": "Ga at 1.53 Å (3 O)", "Bader_charge_e": -0.35}], "H's_wavenumbers_cm⁻¹": [2007, 602, 577], "film's_change": {"furthest_move": "O by 1.03 Å", "move_over_0.5_Å": "2 O", "bonds_broken": "1 In–O and 1 Ga–O", "bonds_made": "1 Ga–O"}, "atoms_within_3.5_Å_xyz": "H 0.00 0.00 0.00; Ga -0.11 1.02 1.14; O 2.58 -0.67 0.42; O 1.39 -0.90 -2.22; O -1.54 0.61 2.29; In -0.39 -0.13 -2.90; O -1.66 1.29 -2.05; O -0.25 2.83 0.79; O -2.85 -1.16 0.11; O 1.12 1.18 2.61; In -1.82 -1.54 1.94; Zn 1.80 -2.27 1.15; O 0.23 -1.95 2.56; O 0.53 -3.18 -0.15; In 3.05 0.09 -1.45; Zn 0.82 -2.68 -1.97; Zn -3.23 0.34 -1.25", "formation_energy_eV": {"r²SCAN": 0.38, "HSE06": 0.2, "DD-PBE0": -0.23, "HISS": -0.3, "HSE06, relaxed": 0.16}}], "level_(+1/−1)_with_H⁻_alone_at_−1,_from_the_conduction_edge_eV": {"r²SCAN": 0.89, "HSE06": 0.78, "DD-PBE0": 0.37, "HISS": 0.41, "HSE06, relaxed": 0.74}, "methods_agree_on_its_sign": true, "lowest_hydroxyls_beside_two_trapped_electrons_at_charge_−1,_from_389_starts": [{"hydrogen_is": "a hydroxyl", "hydrogen": [{"nearest_O_Å": 0.969, "next_O_Å": 2.36, "between_those_O_Å": 3.18, "nearest_O's_metals": "Ga at 2.00 Å (5 O), In at 2.23 Å (6 O), In at 2.59 Å (6 O)", "Bader_charge_e": 0.59}], "trapped_electrons": {"of_the_highest_filled_level": "Ga with 3 O has 24% (and gains 0.77 e), Zn with 3 O has 17% (and gains 0.38 e)", "closest_of_those_metals": "Ga–Zn at 2.43 Å, against 3.37 in the perfect film"}, "H's_wavenumbers_cm⁻¹": [3678, 882, 592], "film's_change": {"furthest_move": "Zn by 1.68 Å", "move_over_0.5_Å": "1 Zn and 3 O", "bonds_broken": "1 Ga–O and 3 Zn–O", "bonds_made": "1 Ga–O and 2 Zn–O"}, "atoms_within_3.5_Å_xyz": "H 0.00 0.00 0.00; O -0.46 -0.68 0.52; O 2.12 0.54 -0.89; Ga -2.44 -0.44 0.56; O 0.51 2.24 1.28; In 2.23 1.07 1.12; In -0.12 -0.95 2.71; O -2.42 1.44 0.68; Zn 1.93 -1.10 -1.86; O 1.29 -2.58 -0.82; In -0.69 -2.96 -0.69; O -2.18 0.38 -2.25; O 0.25 2.77 -1.66; O -2.58 -1.96 -0.62; O 1.64 0.19 2.91; Zn -1.68 2.26 -1.82", "formation_energy_eV": {"r²SCAN": 0.16, "HSE06": -0.08, "DD-PBE0": -0.5, "HISS": -0.49, "HSE06, relaxed": -0.1}}, {"hydrogen_is": "a hydroxyl", "hydrogen": [{"nearest_O_Å": 0.982, "next_O_Å": 1.79, "between_those_O_Å": 2.76, "nearest_O's_metals": "Ga at 1.89 Å (5 O), In at 2.29 Å (6 O)", "Bader_charge_e": 0.6}], "trapped_electrons": {"of_the_highest_filled_level": "In with 4 O has 22% (and gains 0.76 e), In with 5 O has 13% (and gains 0.35 e)", "closest_of_those_metals": "In–In at 2.75 Å, against 3.47 in the perfect film"}, "H's_wavenumbers_cm⁻¹": [3382, 1234, 726], "film's_change": {"furthest_move": "O by 1.81 Å", "move_over_0.5_Å": "4 O, 2 In, 2 Zn and 1 Ga", "bonds_broken": "6 In–O, 1 Ga–O and 2 Zn–O", "bonds_made": "2 In–O, 1 Ga–O and 2 Zn–O"}, "atoms_within_3.5_Å_xyz": "H 0.00 0.00 0.00; O 0.43 0.87 0.14; O -0.69 -1.65 0.07; Ga 0.44 1.63 -1.59; Ga 0.19 -1.85 1.66; O -1.22 0.63 -2.20; O 1.91 -1.43 1.08; In 1.72 0.64 2.02; In -2.69 -0.39 0.89; O 0.11 -0.49 2.94; O -2.63 1.69 0.15; Ga -0.74 -3.17 -0.97", "formation_energy_eV": {"r²SCAN": 0.24, "HSE06": -0.1, "DD-PBE0": -0.5, "HISS": -0.39, "HSE06, relaxed": -0.16}, "notes": ["The film doesn't go back once this form is undone, but in r²SCAN stays 0.16 eV over where it began, which could hide a gain of its own."]}, {"hydrogen_is": "a hydroxyl", "hydrogen": [{"nearest_O_Å": 0.976, "next_O_Å": 1.93, "between_those_O_Å": 2.61, "nearest_O's_metals": "Zn at 1.99 Å (4 O), In at 2.29 Å (6 O)", "Bader_charge_e": 0.58}], "trapped_electrons": {"in_a_bond_whose_level_is_mixed_with_r²SCAN's_highest_valence_state,_or_lies_under_it": "In with 3 O (and gains 0.73 e), In with 3 O (and gains 0.46 e)", "closest_of_those_metals": "In–In at 2.76 Å, against 3.59 in the perfect film"}, "H's_wavenumbers_cm⁻¹": [3544, 1010, 749], "film's_change": {"furthest_move": "O by 2.52 Å", "move_over_0.5_Å": "6 O, 2 In, 3 Zn and 1 Ga", "bonds_broken": "6 In–O and 3 Zn–O", "bonds_made": "4 In–O, 1 Ga–O and 3 Zn–O"}, "atoms_within_3.5_Å_xyz": "H 0.00 0.00 0.00; O -0.20 -0.40 0.87; O 1.35 -0.66 -1.21; Zn -1.60 0.87 1.50; In 0.69 -2.32 0.00; Ga 2.50 0.27 -0.15; O 2.01 2.05 -0.24; O -0.88 -2.65 -1.34; O -1.54 2.64 0.72; O -2.59 1.33 -1.45; Zn -1.79 0.24 -2.73; O -0.03 0.94 -3.22; O 2.91 0.48 1.75; O -3.26 -0.06 1.25", "formation_energy_eV": {"r²SCAN": 0.25, "HSE06": 0.0, "DD-PBE0": -0.41, "HISS": -0.31, "HSE06, relaxed": -0.04}, "notes": ["The film doesn't go back once this form is undone, but in r²SCAN stays 0.64 eV over where it began, which could hide a gain of its own."]}], "that_level_with_the_lower_of_H⁻_and_a_hydroxyl_beside_two_trapped_electrons_eV": {"r²SCAN": 0.78, "HSE06": 0.62, "DD-PBE0": 0.24, "HISS": 0.32, "HSE06, relaxed": 0.58}, "methods_agree_on_that_one's_sign": true, "notes": ["The defect was undone at 77 minima of charge +1, and the film gained under 0.05 eV at each."], "run_times": ["rough r²SCAN relaxations of a search, in our DFT code, 178 runs (168 to 169 atoms): 145 to 3,484 s each on 4 vCPUs (AMD EPYC, Intel Xeon).", "r²SCAN single points at the search's sites, with the search for lower states, in our DFT code, 4 runs (169 atoms): 91 to 108 s each on one H200.", "r²SCAN relaxation and single point, in our DFT code, 9 runs (169 atoms): 12 to 19 s each on one H200.", "single points in HSE06, DD-PBE0, HISS, with the search for lower states, in our DFT code, 20 runs (168 to 169 atoms): 37 to 67 s each on one H200.", "HSE06 relaxation and single point, in our DFT code, 10 runs (168 to 169 atoms): 21 to 32 s each on one H200.", "r²SCAN relaxation and single point, in our DFT code, 7 runs (168 to 169 atoms): 148 to 514 s each on 8 vCPUs (AMD EPYC, Intel Xeon).", "rough r²SCAN relaxations of a search, in our DFT code (168 atoms): 40 s on 8 vCPUs (AMD EPYC).", "single points in r²SCAN, HSE06, DD-PBE0, HISS, with the search for lower states, in our DFT code (168 atoms): 144 s on one H200.", "single points in HSE06, with the search for lower states, in our DFT code (168 atoms): 38 s on one H200.", "the whole cell's rough r²SCAN force constants, by finite differences, in our DFT code, 17 runs (169 atoms): 118 to 164 s each on one H200.", "r²SCAN saddle search and single point, in our DFT code, 10 runs (169 atoms): 13 to 22 s each on one H200.", "HSE06 saddle search and single point, in our DFT code, 10 runs (169 atoms): 28 to 50 s each on one H200.", "the molecule H₂ in each method, in our DFT code (2 atoms): 50 s on one H200.", "r²SCAN saddle search and single point, in our DFT code, 8 runs (169 atoms): 206 to 309 s each on 8 vCPUs (AMD EPYC, Intel Xeon).", "single points in HSE06, DD-PBE0, HISS, with the search for lower states, in our DFT code, 11 runs (169 atoms): 39 to 60 s each on one H100.", "HSE06 saddle search and single point, in our DFT code, 8 runs (169 atoms): 31 to 47 s each on one H100.", "the whole cell's rough r²SCAN force constants, by finite differences, in our DFT code, 8 runs (169 atoms): 128 to 167 s each on one H100.", "r²SCAN force constants by finite differences, in our DFT code, 9 runs (169 atoms): 10 to 19 s each on one H200.", "HSE06 relaxation and single point, in our DFT code, 3 runs (169 atoms): 26 to 34 s each on one H100.", "r²SCAN force constants by finite differences, in our DFT code, 3 runs (169 atoms): 327 to 679 s each on 8 vCPUs (AMD EPYC, Intel Xeon)."]}